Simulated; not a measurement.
{"kind": "a ferroelectric domain wall's energy and its barrier to moving", "material": "SiC", "phase": "wurtzite (P6₃mc), whose non-polar parent has flat hexagonal layers. That phase is assumed, and needn't be the stable one, nor switch in practice", "condition": "a bulk crystal strained across its polar axis, by −4% in both directions, with c relaxed, as in a film", "wall": "180° wall on (11-20), the armchair inversion boundary", "method": "Plane-wave PAW DFT at 0 K, with no applied field and no zero-point energy, in our DFT code, whose builds are named with the runs below. The main method is r²SCAN+rVV10, on whose forces the structures were relaxed. The periodic cell has 60 sites and two walls, and is 22 Å long. Its first two vectors are the single domain's, and its third was free, under that domain's own stress, so that the energies are enthalpies. The two domains were joined at a plane and relaxed, from 3 starts. The learned potential PET-MAD then relaxed 15 shaken or shifted copies of one wall, and found no other low form that passed our tests. The step is a climbing elastic band of 7 images, on which one wall moves by 1.47 Å to its next like place, everywhere at once. PET-MAD relaxed 4 starting paths, and DFT 2 of them, with steps that the potential proposed. All that was done again in r²SCAN and PBEsol, each from its own relaxed crystal. The values in LDA and HSE06 are single points on the main method's structures, stretched to each one's own lattice, which tend to agree better than separate relaxations would. Our DFT code's energies are on a 4×4×1 k-mesh through Γ, where the relaxations had it shifted, at a cutoff of 390 eV. Its search for lower electronic states was on for each of those points, which were closed shells, without spin. A real wall moves far more easily, by small nuclei and with the help of heat.", "numerical_checks": "In a few early wurtzites and PbTiO₃, VASP's wall energies and barriers on the same structures lay within 3% of these. In 19 walls a search three times as wide changed no energy by over 0.1%, and lowered no barrier by over 3.4 mJ/m² (7%). In short cells of 17 wurtzites and PbTiO₃ the RPA's wall energies lay 3 to 14% over r²SCAN's, and its barriers within 9%. In AgI, CuI and CuBr its energies were 25 to 290% higher, and its barriers up to 41%. In nine fluorites its energies lay within 3%, but for the Pbca wall's, which were about 10 mJ/m² (35 to 71%) lower, and its barriers were up to 54% higher. In longer cells GaN's values moved by under 1%, and the energy and barrier of PbTiO₃'s 90° wall by 1.5 and 11%.", "series": ["The 180° wall on (11-20), the armchair inversion boundary, in bulk SiC that is strained across its polar axis, changing the biaxial strain"], "lab_check": "No measured barrier or binding energy was found, nor any directly measured wall energy, so those are unchecked. The main method met five of six marks on walls' structure and gap, which were set beforehand. At GaN's (10-10) wall one domain's Ga layers lie 7.5 pm along c from the other's N layers, against a measured 8 ± 1 (7% less), and the wall expands by 4.7 pm, against 0 ± 4, which is the miss (1.7% of the planes' spacing; Labat et al., doi:10.1021/acsnano.5b03857). That plane is lower than (11-20), as is seen. The gap there is unchanged within 0.4%, where luminescence suggests a fall of 0.55% (arXiv:1607.04036). That met its mark only barely, so small changes of a gap shouldn't be trusted. In GaN with 31% Sc, the steps between facing columns are 2% larger for the metals, and 15% smaller for N, than those imaged in a film that its authors modelled at that share (arXiv:2312.08645).", "wall_energy_mJ_per_m2": {"r²SCAN+rVV10": 658.7, "r²SCAN": 635.6, "PBEsol": 661.9, "LDA": 685.1, "HSE06": 669.2}, "barrier_to_one_step_mJ_per_m2": {"r²SCAN+rVV10": 728.8, "r²SCAN": 727.6, "PBEsol": 688.7, "LDA": 711.6, "HSE06": 740.4}, "agreement": "The methods agree on the sign of the wall's energy, and span 7% of the largest value. The methods agree on the sign of the barrier, and span 7% of the largest value.", "frame": "The wall lies in the xy plane, with the domain A above it and B below, and a step moves it upwards, so that B grows. From the non-polar parent, A's cations are shifted against its anions towards +x, and B's towards −x, and at a 90° wall both towards +z as well. A row is a line of atoms along x.", "in_r²SCAN+rVV10": {"single_domain": {"lattice_Å": {"a": 2.95, "c": 5.083}, "tensile_stress_GPa": {"a": -29.8, "c": 0.0}, "change_of_polarisation_as_the_wall_passes_by_Berry_phases_µC_per_cm2": 420.6}, "expansion_across_the_wall_pm": 2, "offset_of_A's_cation_lattice_from_B's_along_x_and_y_pm": [78, 0], "rows_across_the_wall": {"columns": "element, height above the wall (Å), shift along x (Å) from the middle of its three anions in the basal plane and the two along c", "rows": ["Si -5.2 -0.660", "Si -5.2 -0.660", "Si -3.7 -0.662", "Si -3.7 -0.662", "Si -2.2 -0.671", "Si -2.2 -0.671", "Si -0.7 -0.559", "Si -0.7 -0.559", "Si 0.7 0.559", "Si 0.7 0.559", "Si 2.2 0.671", "Si 2.2 0.671", "Si 3.7 0.662", "Si 3.7 0.662", "Si 5.2 0.661", "Si 5.2 0.661"]}, "bonds_and_charges": {"about": "An ion's neighbours are the counter-ions within 1.27 times the mean of its three shortest bonds.", "in_a_domain": {"Si": {"ions_by_number_of_neighbours": {"4": 2}, "shortest_mean_longest_bond_Å": [1.826, 1.84, 1.881], "least_and_most_Bader_charge": [2.96, 2.96]}, "C": {"least_and_most_Bader_charge": [-2.96, -2.96]}}, "within_2.9_Å_of_the_wall": {"Si": {"ions_by_number_of_neighbours": {"4": 8}, "shortest_mean_longest_bond_Å": [1.792, 1.827, 1.871], "least_and_most_Bader_charge": [2.98, 2.99]}, "C": {"least_and_most_Bader_charge": [-2.99, -2.97]}}, "the_same_at_the_top_of_the_step": {"Si": {"ions_by_number_of_neighbours": {"3": 1, "4": 7}, "shortest_mean_longest_bond_Å": [1.766, 1.821, 1.921], "least_and_most_Bader_charge": [2.86, 3.01]}, "C": {"least_and_most_Bader_charge": [-3.01, -2.85]}}}, "step": {"wall's_area_in_the_cell_Å2": 26.0, "images'_energies_meV": [0, 370, 993, 1184, 839, 1184, 990, 370, 0], "share_of_the_step's_dipole_by_formal_charges": [0.0, 0.1, 0.21, 0.31, 0.5, 0.69, 0.79, 0.9, 1.0], "furthest_move": "Si, by 0.78 Å", "order": "The cell's 2 moving rows go one after another.", "field_that_would_tilt_every_image_below_the_start_to_first_order_MV_per_cm": 46.0}}, "in_r²SCAN": {"lattice_Å": {"a": 2.952, "c": 5.087}, "tensile_stress_GPa": {"a": -29.7, "c": 0.0}, "change_of_polarisation_as_the_wall_passes_by_Berry_phases_µC_per_cm2": 419.4}, "in_PBEsol": {"lattice_Å": {"a": 2.953, "c": 5.094}, "tensile_stress_GPa": {"a": -28.1, "c": 0.0}, "change_of_polarisation_as_the_wall_passes_by_Berry_phases_µC_per_cm2": 420.9}, "band_edges": {"about": "On the k-mesh, with the potentials lined up in the middles of the domains.", "r²SCAN+rVV10": {"gap_of_a_single_domain_eV": 2.047, "gap_of_the_cell_with_walls_eV": 2.281, "shifts_of_its_valence_and_conduction_edges_eV": [-0.07, 0.16]}, "HSE06": {"gap_of_a_single_domain_eV": 2.589, "gap_of_the_cell_with_walls_eV": 2.822, "shifts_of_its_valence_and_conduction_edges_eV": [-0.07, 0.17]}}, "structure_in_r²SCAN+rVV10": {"about": "The atoms within 5.5 Å of the plane where the domains were joined, in Å.", "cell": [[5.083, 0.0, 0.0], [0.0, 5.109, 0.0], [0.0, 2.553, 22.166]], "atoms": ["Si -0.314 4.172 -5.170", "Si 2.228 0.769 -5.170", "C 0.347 0.766 -5.170", "C 2.889 4.175 -5.170", "Si -0.314 1.618 -3.696", "Si 2.228 3.322 -3.696", "C 0.346 3.322 -3.695", "C 2.888 1.619 -3.695", "Si -0.317 4.176 -2.219", "Si 2.225 0.764 -2.219", "C 0.357 0.760 -2.221", "C 2.898 4.181 -2.221", "Si -0.316 1.644 -0.786", "Si 2.225 3.296 -0.786", "C 0.355 3.305 -0.785", "C 2.896 1.635 -0.785", "Si 0.465 4.198 0.791", "Si 3.007 0.742 0.791", "C -0.206 0.751 0.790", "C 2.336 4.189 0.790", "Si 0.466 1.621 2.225", "Si 3.007 3.318 2.225", "C -0.208 3.314 2.226", "C 2.334 1.626 2.226", "Si 0.463 4.172 3.700", "Si 3.004 0.767 3.700", "C -0.197 0.767 3.701", "C 2.344 4.173 3.701", "Si 0.463 1.617 5.176", "Si 3.005 3.322 5.176", "C -0.198 3.320 5.174", "C 2.344 1.619 5.174"]}, "run_times": ["r²SCAN+rVV10 relaxation of the unit cell in our DFT code, with starts or steps proposed by the learned potential PET-MAD, and its Berry phases, 2 runs (4 atoms): 21 to 29 s each on 8 vCPUs (AMD EPYC).", "r²SCAN+rVV10 relaxations and elastic bands of a clean wall in our DFT code, with starts or steps proposed by the learned potential PET-MAD (60 atoms): 555 s on 16 vCPUs (AMD EPYC).", "r²SCAN+rVV10 single points in our DFT code, with a search for lower electronic states (60 atoms): 38 s on 16 vCPUs (AMD EPYC).", "LDA relaxation of the unit cell in our DFT code, with starts or steps proposed by the learned potential PET-MAD, and its Berry phases, 2 runs (4 atoms): 16 to 33 s each on 8 vCPUs (AMD EPYC).", "LDA single points in our DFT code, with a search for lower electronic states (60 atoms): 10 s on 16 vCPUs (AMD EPYC).", "HSE06 relaxation of the unit cell in our DFT code, with starts or steps proposed by the learned potential PET-MAD, 2 runs (4 atoms): 16 to 35 s each on 8 vCPUs (AMD EPYC).", "HSE06 single points in our DFT code, with a search for lower electronic states (60 atoms): 15 s on one H200.", "r²SCAN relaxation of the unit cell in our DFT code, with starts or steps proposed by the learned potential PET-MAD, and its Berry phases, 2 runs (4 atoms): 21 to 41 s each on 8 vCPUs (AMD EPYC).", "r²SCAN relaxations and elastic bands of a clean wall in our DFT code, with starts or steps proposed by the learned potential PET-MAD (60 atoms): 430 s on 16 vCPUs (AMD EPYC).", "r²SCAN single points in our DFT code, with a search for lower electronic states (60 atoms): 13 s on 16 vCPUs (AMD EPYC).", "PBEsol relaxation of the unit cell in our DFT code, with starts or steps proposed by the learned potential PET-MAD, and its Berry phases, 2 runs (4 atoms): 19 to 41 s each on 8 vCPUs (AMD EPYC).", "PBEsol relaxations and elastic bands of a clean wall in our DFT code, with starts or steps proposed by the learned potential PET-MAD (60 atoms): 794 s on 16 vCPUs (Intel Xeon).", "PBEsol single points in our DFT code, with a search for lower electronic states (60 atoms): 13 s on 16 vCPUs (AMD EPYC)."]}